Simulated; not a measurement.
{"formula": "Sr3Zn8Al3", "space_group": "Immm", "property": "orbital make-up of the electronic states", "method": {"name": "r²SCAN, with Löwdin's projections of the states", "program": "our DFT code", "known_error": "In our tests on 61 crystals, our DFT code and VASP agreed within 0.05 eV on a centre and 1 point on a share nine times in ten, but another choice of orbitals often changes a share by 10 to 60% of itself, and typically moves a centre by 0.1 eV, or by 0.3 for an early metal's d and 0.7 for a metal's p."}, "notes": ["Our DFT code projects the states on free atoms' orbitals, made orthogonal by Löwdin's method, and our own script averages over energy, so counts and shares are approximate.", "A shell's centre is the mean energy of the middle 80% of its filled states, over all its element's atoms, and its marks are the means around their 10% and 90% points. Its count includes its share of the bonds, so a formally empty shell has one too.", "In our tests against measurement (in arXiv:1505.05245 and arXiv:2007.11150), r²SCAN put the d states of Zn and Cd 1.6 to 3.2 eV too high.", "Energies are from the Fermi level, and states are counted down to −17 eV. A shell may have gaps between its marks, so its centre is a mean and needn't be a level. Weight in a distant band can pull a mark far out, and the centre too.", "Densities of states are of both spins, and are converged to about 5%, except beside narrow peaks and in dips. Those at the Fermi level are averaged over about 0.1 eV, so beside a steep edge they take in its tail.", "The empty d shell of Sr is projected on for the shares, and not for the counts.", "The d shell of Sr is wide enough to take in part of the neighbours' states, so its weight at the Fermi level can be too high."], "caution": "Some of these results are doubtful; see the notes after them.", "structure": {"cell": {"a": 4.381, "b": 9.757, "c": 13.24}, "sites": [["Sr", "2a", 0, 0, 0], ["Sr", "4i", 0, 0, 0.298], ["Zn", "8l", 0, 0.2813, 0.1304], ["Zn", "8l", 0, 0.3541, 0.3353], ["Al", "2d", 0.5, 0, 0.5], ["Al", "4h", 0, 0.2028, 0.5]], "relaxed_in": "r²SCAN", "starting_structure": "a calculated one from the Alexandria database"}, "values": {"filled_shells": {"Zn 3d": {"electrons_per_atom": 10.0, "centre_eV": -7.53, "lower_mark_eV": -7.9, "upper_mark_eV": -7.1}, "Al 3p": {"electrons_per_atom": 3.1, "centre_eV": -2.9, "lower_mark_eV": -6.9, "upper_mark_eV": -0.6}}, "states_at_the_fermi_level_per_eV_per_atom": 0.43, "mean_states_per_eV_per_atom_in_ranges_from_the_fermi_level": {"−1.5 to 0 eV": 0.41, "−0.3 to 0 eV": 0.36, "0 to 0.3 eV": 0.48, "0 to 1.5 eV": 0.39}, "shares_at_the_fermi_level_percent": {"Sr 4d": 39, "Al 3p": 19, "Zn 3d": 1, "the rest": 41}, "states_at_the_fermi_level_per_eV_per_atom_of_its_element": {"Sr 4d": 0.79, "Zn 3d": 0.009, "Al 3p": 0.39}}, "ground_state": {"method": "r²SCAN", "program": "our DFT code", "energy_above_hull_meV_per_atom": 58, "magnetic_order": "none"}, "notes_on_the_results": {"notes": ["Within 1.5 eV of the Fermi level the density of states, per eV and atom and averaged over about 0.1 eV, is highest (0.51) at +0.15 eV. Within 1.5 eV of the Fermi level it is lowest (0.31) at +0.45 eV.", "The rest of the states lies in shells that aren't named, such as most elements' outer s, or in no orbital, as between the atoms. At the Fermi level it is so large that the named shells are a poor description. Most metals' empty p shells aren't projected on, so their neighbours' counts and shares take in part of that weight."]}, "run_times": {"this_property": ["Our DFT code, r²SCAN single point with density of states, 2 runs (14 atoms, 9×9×9 k-mesh, 17×17×17 k-mesh for the density of states): 1.7 to 1.8 min each on 16 vCPUs (AMD EPYC).", "Of these, the runs added for the analysis of the shells (methods run: r²SCAN) used 28 vCPU-minutes.", "Of these, the runs added for the analysis of the Fermi level (methods run: r²SCAN) used 28 vCPU-minutes.", "A calculation may also rest on runs that weren't added for it."]}}